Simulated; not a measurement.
{"formula": "Eu2SeBr2", "space_group": "P-3m1", "property": "Bader charges", "method": {"name": "r²SCAN+rVV10, with Bader's analysis of the density", "program": "our DFT code", "known_error": "In our tests on over 100 crystals, our DFT code's and VASP's mean charges of an element differed by 0.01 e in the median, and by about 0.3 e at most, in perchlorates, where our DFT code's match a calculation with all the electrons."}, "notes": ["A Bader charge is not an oxidation state: in a salt it's usually smaller, and in an alloy it also counts how the atoms share the space.", "Our own script averages the atoms' charges, and gives any maximum of the density on a bond between two like atoms of a non-metal or metalloid to those atoms.", "The remaining notes are on the crystal's structure and ground state.", "r²SCAN can make the volume of a compound of divalent Eu 5% too small.", "r²SCAN puts europium's filled 4f states too high, so the real gap may be much wider than r²SCAN's.", "r²SCAN+rVV10 can choose the wrong magnetic order, or give one to a crystal that really has none."], "caution": "The crystal's structure or ground state is in some doubt; see the notes after the results.", "values": {"mean_charges_e": {"Eu": 1.49, "Se": -1.45, "Br": -0.76}, "mean_basin_volumes_Å3": {"Eu": 20.9, "Se": 36.9, "Br": 40.3}}, "structure": {"cell": {"a": 4.375, "c": 9.696}, "sites": [["Eu", "2d", "1/3", "2/3", 0.1802], ["Se", "1a", 0, 0, 0], ["Br", "2d", "1/3", "2/3", 0.6536]], "relaxed_in": "r²SCAN+rVV10", "starting_structure": "a calculated one, made by putting other elements into a structure from the Materials Project or the Crystallography Open Database and relaxing it with the learned potential PET-OMat"}, "ground_state": {"method": "r²SCAN+rVV10", "program": "our DFT code", "energy_above_hull_meV_per_atom": 44, "magnetic_order": "ferromagnetic", "kind_of_order_is_decided_in_this_method": false}, "notes_on_the_results": {"notes": ["The remaining notes are on the crystal's structure and ground state.", "The crystal's relaxation moved far from the starting structure.", "The magnetic order is undecided, since the lowest states are too close to rank with confidence.", "The gap depends on the order: in r²SCAN+rVV10 and on the same k-points, another state, with opposed spins and no net moment, has a gap that is 0.07 eV wider."]}, "run_times": {"this_property": ["Our DFT code, r²SCAN+rVV10 single point with Bader charges (5 atoms, 300 k-points, spin-polarised): 43 s on 4 vCPUs (Intel Xeon)."]}}